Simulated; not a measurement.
{"film": "amorphous In–Zn oxide (In:Zn = 5:1)", "defect": "one added H", "method": "Plane-wave PAW DFT in VASP 6.6.1, with the potentials In_d, Ga_d_GW, Zn, O and H, at 450 eV, in a periodic amorphous cell of about 72 metal atoms, made self-consistent at the one k-point (¼, ¼, ¼). Each run begins with a rough one in PBEsol, which in a charged cell gives a BRMIX warning, as it starts from neutral atoms. Every run is a single point at a structure that r²SCAN relaxed in our DFT code, in a cell that a learned potential had quenched. A defect's structure is a minimum from a search about one site. It needn't be the lowest there, nor its charge the stable one. The cell has one defect for about 100 O, and a uniform background cancels any charge. Its O are matched to the perfect film's by the least movement, which also names any vacant site, and a distance from the defect is from the nearest of that site and its H. r²SCAN and LAK are meta-GGAs, and HSE06 is a screened hybrid. A shift is a core electron's binding energy, as XPS sees it, less its element's mean in the perfect cell. An initial-state shift has no hole, and is that of the depth of r²SCAN's 1s level, for the metals too. A shift with the hole comes from the cost in total energy of taking an electron from one atom's O 1s, In 3d, Ga 2p or Zn 2p shell and out of the cell, while the valence electrons relax, without spin, and the atoms and the other core electrons are held. That cost less the 1s level's depth is set against its mean over eight O, or two atoms of that metal, drawn at random from the perfect cell, and the difference is added to the initial-state shift. A defect's cell is aligned with the perfect one on the levels of the half of the atoms that lie furthest from the defect. The atoms described are any hydroxyl's O, the nearest metal to any H on metal and, where electrons are trapped, the nearby metal or pair of metals whose spheres gain most s electrons in r²SCAN. Beside an H, those must also match the metals that hold the electrons in our DFT code. If that leaves no O or no metal, the most changed one is added, which is that within 4 Å whose 1s level the defect moves most, up or down. In, Ga and Zn count as bonded to O within 2.65, 2.35 and 2.5 Å, and to H within 2.45, 2.2 and 2.25, and H to O within 1.3.", "film's_making": "The film is modelled by 7 cubic, periodic and stoichiometric cells of 174 atoms, with no surface and no hydrogen of their own. A learned potential cooled each from a melt, at 30 K/ps from 1,900 to 700 K, at no pressure. Most compositions were cooled more slowly, but those like this one then tend to crystallise. 1 more of this film's cells was dropped for beginning to crystallise. r²SCAN relaxed the cells to zero pressure, though a cube keeps a shear stress of about 1 GPa, and aged them: it put a vacancy (neutral, and +2) or a proton at each O, or a hydride beside each metal atom, relaxed, undid that and relaxed again, and kept any form that was over 0.04 eV lower with no O–O or metal–metal bond. A wider search can still find lower ones. A sputtered or ALD film isn't made so, and its structure may differ.", "known_errors": "An initial-state shift can have the wrong sign beside a defect: in our first 450 or so defects, r²SCAN's hole added 0.4 to 1.0 eV at a hydroxyl, and took 0.3 to 1.0 eV from a metal with trapped electrons, 0.2 ± 0.1 from a hydride's metal and 0.1 ± 0.2 from an O beside a vacancy. Beside a charged defect that was alone, with no free carriers, the shifts would be roughly 0.2 eV higher for each positive charge and lower for each negative one, which can be 100% of them, and that isn't added. The few drawn atoms leave the zero of the shifts with a hole unsure by about 0.04 eV, or 8% of a shift of 0.5 eV. In five defects' cells, a cutoff of 600 eV or four k-points moved r²SCAN's shifts by at most 0.01 eV, or 2% of their mean size. Between gases, such shifts were within about 5% of those of PySCF with all electrons, though each metal had only two or three gases. No larger cell was tried, and no second code has repeated a film.", "lab_check": "Against hydroxyls' measured O 1s shifts in eight crystalline hydroxides and oxyhydroxides, r²SCAN's were 14% (0.16 eV) off on average, mostly too small, which passes our bar of 25%. LAK's and HSE06's were 12% off. In amorphous InGaZnO₄, ZnGa₂O₄ and ZnAl₂O₄, seven separations of O 1s from a metal's line, less the same in that metal's own oxide, were 92% (0.23 eV) off in r²SCAN, which misses that bar, though the sources themselves scatter by 0.1 to 0.3 eV. The shifts of metal–metal bonds in GaSe and InSe had the right sign and were 33% too small, but are too few for a test. No shift at a vacancy or a hydride was checked.", "series": "XPS shifts: added H atoms in amorphous In–Zn oxide (In:Zn = 5:1)", "cell": {"name": "cell 1, site 137", "atoms_with_no_defect": "In60 Zn12 O102", "side_Å": 13.3, "film's_density_g/cm³": 6.63}, "charge": "−1", "hydrogen_is": "H on metal", "atoms_within_4_Å_of_the_defect_or_described_below,_by_their_numbers_in_this_cell,_xyz_in_Å": "H 174: 0.00 0.00 0.00; In 39: 0.42 0.15 -1.82; In 35: 0.77 -1.20 1.45; O 159: 1.44 0.77 2.06; O 139: 1.46 2.02 -0.86; O 142: 0.31 -2.65 0.01; O 137: -2.39 -1.23 0.34; In 15: -2.23 0.51 1.47; In 27: 0.85 2.59 1.07; O 100: -1.07 -1.03 2.57; O 146: -0.77 -1.47 -2.47; O 113: -1.20 2.28 1.89; O 165: 2.06 -0.78 -2.59; In 21: -1.58 -2.84 -1.10; O 154: -0.22 1.70 -3.07; O 166: -1.88 2.99 -0.91; O 114: 3.83 -0.27 -0.45; Zn 64: -2.18 -2.62 1.88; O 73: 3.01 -1.62 1.94; In 52: 3.61 0.39 1.58; In 26: 0.06 3.49 -1.91", "about_this_form": ["This form came from a search for H on metal, which usually isn't the lowest at this charge: in r²SCAN a hydroxyl beside a metal–metal bond is often lower.", "The film doesn't go back once this defect is undone, so its changes include a lasting rearrangement."], "atoms": [{"line": "O 1s of atom 114", "is": "the most changed O within 4 Å", "neighbours_(and_how_many_O_each_metal_has)": "In at 2.14 Å (6 O), In at 2.20 Å (5 O), In at 2.21 Å (6 O), In at 2.23 Å (6 O)", "from_the_defect_Å": 3.87, "in_the_perfect_film": "In at 2.08 Å (6 O), In at 2.08 Å (6 O), In at 2.12 Å (5 O), In at 2.50 Å (6 O)", "moved_from_there_Å": 0.37, "initial-state_shift_in_r²SCAN_eV": 0.01, "of_which_the_change_from_the_perfect_film_eV": 0.42, "shift_with_the_hole_eV": {"r²SCAN": -0.06, "LAK": -0.06, "HSE06": -0.07}}, {"line": "In 3d of atom 39", "is": "the nearest metal to an H on metal", "neighbours": "O at 2.04, 2.10, 2.11 and 2.34 Å; H at 1.87 Å; nearest metal In at 3.36 Å", "from_the_defect_Å": 1.87, "in_the_perfect_film": "O at 2.07, 2.08, 2.13, 2.14 and 2.38 Å; nearest metal In at 3.31 Å", "moved_from_there_Å": 0.46, "initial-state_shift_in_r²SCAN_eV": -0.18, "of_which_the_change_from_the_perfect_film_eV": -0.1, "shift_with_the_hole_eV": {"r²SCAN": -0.32, "LAK": -0.38, "HSE06": -0.33}}], "other_atoms_within_4_Å": {"columns": "the atom (and its neighbours), its distance from the defect in Å, its initial-state shift in r²SCAN, and the change in that from the perfect film, in eV", "rows": ["In 35 (5 O and 1 H, was 6 O) 2.03 0.63 0.25", "O 159 (In4) 2.63 0.58 -0.06", "O 139 (In4) 2.64 -0.14 -0.20", "O 142 (In3, was In3Zn) 2.67 -0.02 0.04", "O 137 (In3Zn, was In3) 2.71 -0.31 -0.04", "In 15 (5 O) 2.72 0.32 0.27", "In 27 (5 O) 2.93 0.34 0.07", "O 100 (In3Zn) 2.96 0.35 0.03", "O 146 (In3) 2.97 -0.64 -0.29", "O 113 (In3, was In4) 3.20 0.47 0.08", "O 165 (In3) 3.40 -0.79 -0.42", "In 21 (6 O, was 5 O) 3.43 -0.18 -0.20", "O 154 (In3) 3.52 -0.35 -0.11", "O 166 (In3) 3.65 -0.32 0.12", "Zn 64 (5 O) 3.89 -0.18 -0.07", "O 73 (In4) 3.93 0.20 0.31", "In 52 (6 O) 3.96 -0.44 -0.01", "In 26 (6 O) 3.97 -0.32 0.03"]}, "initial-state_shifts_in_r²SCAN_of_the_cell's_102_O": {"mean_change_from_the_perfect_film_of_the_12_within_4_Å_eV": -0.01, "greatest_eV": {"here": 0.58, "at_the_same_sites_in_the_perfect_film": 0.69}, "number_over_+0.8_eV": {"here": 0, "at_the_same_sites_in_the_perfect_film": 0}}, "rough_addition_to_the_shifts_beside_the_defect_if_it_were_alone,_with_no_background_or_free_carriers,_as_a_point_charge_in_the_film's_calculated_static_permittivity_eV": -0.16, "mean_seconds_for_one_hole_on_16_vCPUs,_with_the_last_two_starting_from_r²SCAN's_orbitals": {"the start in PBEsol": 513, "r²SCAN": 399, "LAK": 723, "HSE06": 2352}, "run_times": ["r²SCAN ground state, with core levels and field gradients, in VASP, 2 runs (174 to 175 atoms): 456 to 740 s each on 16 vCPUs (AMD EPYC).", "single points with a core hole in r²SCAN, then LAK, then HSE06, in VASP, 2 runs (175 atoms): 3,090 to 4,887 s each on 16 vCPUs (Intel Xeon).", "LAK ground state, with core levels and field gradients, in VASP (175 atoms): 888 s on 16 vCPUs (AMD EPYC).", "HSE06 ground state, with core levels and field gradients, in VASP (175 atoms): 3,117 s on 16 vCPUs (AMD EPYC)."]}